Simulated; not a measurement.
{"formula": "RbVO(SO4)2", "space_group": "P2_12_12_1", "property": "Bader charges", "method": {"name": "r²SCAN, with Bader's analysis of the density", "program": "our DFT code", "known_error": "In our tests on over 100 crystals, our DFT code's and VASP's mean charges of an element differed by 0.01 e in the median, and by about 0.3 e at most, in perchlorates, where our DFT code's match a calculation with all the electrons."}, "notes": ["Sites are numbered by element in the order of the structure's list, and are given only where an element's atoms differ by 0.05 e or more.", "A Bader charge is not an oxidation state: in a salt it's usually smaller, and in an alloy it also counts how the atoms share the space.", "Our own script averages the atoms' charges, and gives any maximum of the density on a bond between two like atoms of a non-metal or metalloid to those atoms.", "The remaining notes are on the crystal's structure and ground state.", "The gap in r²SCAN is typically 20 to 30% too narrow, by our tests."], "values": {"mean_charges_e": {"Rb": 0.93, "V": 2.35, "S": 4.07, "O": -1.27}, "charges_of_unlike_sites_e": {"O1": -1.34, "O2": -1.31, "O3": -1.31, "O4": -1.27, "O5": -1.4, "O6": -1.39, "O7": -0.62, "O8": -1.4, "O9": -1.39}, "mean_basin_volumes_Å3": {"Rb": 27.5, "V": 6.6, "S": 3.6, "O": 15.9}}, "structure": {"cell": {"a": 4.952, "b": 8.907, "c": 16.89}, "sites": [["Rb", "4a", 0.225, 0.0868, 0.0618], ["V", "4a", 0.2458, 0.1677, 0.3091], ["S", "4a", 0.2428, 0.3795, 0.5743], ["S", "4a", 0.2479, 0.7715, 0.3006], ["O", "4a", 0.0197, 0.1943, 0.2149], ["O", "4a", 0.0256, 0.9189, 0.8874], ["O", "4a", 0.0435, 0.3313, 0.7626], ["O", "4a", 0.0535, 0.5842, 0.1404], ["O", "4a", 0.2101, 0.2308, 0.8852], ["O", "4a", 0.2149, 0.5123, 0.012], ["O", "4a", 0.2428, 0.3325, 0.3394], ["O", "4a", 0.244, 0.0833, 0.762], ["O", "4a", 0.2427, 0.7764, 0.0542]], "relaxed_in": "r²SCAN", "starting_structure": "a calculated one from the Materials Cloud three-dimensional crystals database, as copied in the data set Massive Atomic Diversity"}, "ground_state": {"method": "r²SCAN", "program": "our DFT code", "energy_above_hull_meV_per_atom": 0, "magnetic_order": "none"}, "run_times": {"this_property": ["Our DFT code, r²SCAN single point with Bader charges (52 atoms, 60 k-points): 69 s on 16 vCPUs (AMD EPYC)."]}}